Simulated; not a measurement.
{"formula": "MgZr4Rh5", "space_group": "P4/mmm", "property": "relaxed structure and formation energy", "method": {"name": "r²SCAN", "program": "dft", "known_error": "On alloys and other crystals with few anions or none in our tests, it missed measured formation enthalpies by 0.05 eV per atom and volumes by 1.5% on average. Its competing phases and elements may have used any of our builds. Put on one zero, their energies agreed within 0.13 meV per atom in nine of ten, but about one magnetic run in fifty ended in another state."}, "notes": ["A learned potential took the relaxation's first steps, and DFT finished it. No distortion of lower symmetry was looked for, except any that an order of spins or orbitals brings, so the crystal may be unstable against one.", "The hull is built from a list of measured and predicted phases of these elements, in the same method. Most of those were relaxed by a learned potential and then loosely by DFT, which in a few left the potential's cell as it was.", "In our tests the cohesive energies of 22 transition metals missed by 0.4 eV per atom on average, and a compound carries its elements' errors in proportion.", "The states at the Fermi level are averaged over about 0.1 eV.", "A label such as Zr1 counts that element's sites, in the structure's order.", "The formation energy is relative to hcp Mg, ω-Zr (lower in r²SCAN than its usual form) and fcc Rh.", "Our list of phases has no other structure of this formula, so none was compared."], "values": {"formation_energy_eV_per_atom": -0.802, "energy_above_hull_meV_per_atom": 61, "cohesive_energy_eV_per_atom": 5.97, "band_gap_eV": 0.0, "states_at_fermi_level_per_eV_per_atom": 0.7, "unenhanced_sommerfeld_coefficient_mJ_per_K2_per_mol_of_atoms": 1.66, "density_g_per_cm3": 8.73, "volume_Å3_per_atom": 17.2, "magnetic_order": "none", "dimensions_of_bonding": 3, "is_polar": false, "nearest_neighbours_Å": {"Zr–Rh": 2.75, "Mg–Rh": 2.82}, "neighbours": {"Mg": "8 Rh at 2.82 Å, 2 Zr at 3.04 Å and 4 Mg at 3.30 Å", "Zr1": "8 Rh (4 at 2.75 and 4 at 2.85 Å), 1 Mg at 3.04 Å and 5 Zr (1 at 3.26 and 4 at 3.30 Å)", "Zr2": "8 Rh (4 at 2.83 and 4 at 2.84 Å) and 6 Zr (1 at 3.20, 1 at 3.26 and 4 at 3.30 Å)", "Rh1": "8 Zr at 2.83 Å and 6 Rh (2 at 3.23 and 4 at 3.30 Å)", "Rh2": "4 Zr at 2.75 Å, 4 Mg at 2.82 Å and 2 Rh at 3.10 and 3.17 Å", "Rh3": "8 Zr (4 at 2.84 and 4 at 2.85 Å) and 6 Rh (1 at 3.10, 1 at 3.23 and 4 at 3.30 Å)"}, "lowest_mixture_of_other_formulas": [{"formula": "ZrRh", "space_group": "Pnma", "share_of_atoms": 0.6, "formation_energy_eV_per_atom": -0.871, "structure_is_from": "the Materials Project"}, {"formula": "MgZrRh2", "space_group": "Fm-3m", "share_of_atoms": 0.4, "formation_energy_eV_per_atom": -0.85, "structure_is_from": "the Materials Project"}], "energy_above_that_mixture_meV_per_atom": 61}, "structure": {"cell": {"a": 3.297, "c": 15.821}, "sites": [["Mg", "1a", 0, 0, 0], ["Zr", "2g", 0, 0, 0.1924], ["Zr", "2g", 0, 0, 0.3987], ["Rh", "1d", 0.5, 0.5, 0.5], ["Rh", "2h", 0.5, 0.5, 0.1001], ["Rh", "2h", 0.5, 0.5, 0.2961]], "relaxed_in": "r²SCAN", "before_relaxation": {"source": "a calculated one from the Alexandria database", "space_group": "P4/mmm", "cell": {"a": 3.304, "c": 16.05}, "sites": [["Mg", "1a", 0, 0, 0], ["Zr", "2g", 0, 0, 0.192], ["Zr", "2g", 0, 0, 0.3986], ["Rh", "1d", 0.5, 0.5, 0.5], ["Rh", "2h", 0.5, 0.5, 0.0991], ["Rh", "2h", 0.5, 0.5, 0.2948]]}}, "notes_on_the_results": {"notes": ["No lower state came from starting with parallel or opposed spins."]}, "run_times": {"relaxation_and_ground_state": ["The learned potential PET-MAD, first guess at the structure, which DFT may not use (10 atoms): 12 s on 4 vCPUs (AMD EPYC).", "r²SCAN single point, 7 runs (10 atoms): from 10 s (50 k-points, spin-polarised) to 20 s (256 k-points, spin-polarised, light settings) on 4 vCPUs (AMD EPYC), summing to 1.8 min.", "r²SCAN single point, 4 runs (20 atoms, 128 k-points, spin-polarised, light settings): 14 to 29 s each on 16 vCPUs, summing to 78 s.", "r²SCAN relaxation, 2 runs (10 atoms): 13 s (256 k-points, 7 steps) and 14 s (484 k-points, 5 steps) on 16 vCPUs (AMD EPYC).", "r²SCAN single point with band energies (10 atoms, 288 k-points, bands at 141 k-points): 10 s on 16 vCPUs (AMD EPYC).", "Together these used 39 vCPU-minutes."]}}